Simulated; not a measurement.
{"formula": "BaScBSe4", "space_group": "P2_1/m", "property": "band gap", "method": {"name": "HSE06, without phonons or spin–orbit coupling, but for the values that name the coupling", "program": "dft", "known_error": "In our tests on 150 semiconductors to which it gave 1 to 4 eV, HSE06 missed the measured gap by 0.3 eV on average, and was up to about 1 eV too narrow in ionic ones."}, "notes": ["HSE06's band edges were sought on its k-mesh, at points where the ground state's bands lie at or near their edges, and where its own levels pointed to a narrower gap. So a place that symmetry doesn't fix is usually taken from those bands, and is only rough.", "Coordinates of k are in the reciprocal axes of the conventional cell."], "values": {"band_gap_eV": 1.85, "gap_type": "indirect", "valence_top_at": "Γ", "conduction_bottom_at": "near k = (0.4, 0, −0.07)", "least_direct_gap_eV": 2.04, "least_direct_gap_at": "near k = (0.28, 0, −0.08)", "band_gap_with_spin_orbit_eV": 1.83}, "structure": {"cell": {"a": 6.288, "b": 6.702, "c": 8.496, "beta": 108.19}, "sites": [["Ba", "2e", 0.2374, 0.25, 0.4339], ["Sc", "2e", 0.2676, 0.25, 0.9458], ["B", "2e", 0.7139, 0.25, 0.8271], ["Se", "2e", 0.9008, 0.25, 0.6615], ["Se", "2e", 0.9251, 0.25, 0.0651], ["Se", "4f", 0.4979, 0.506, 0.2108]], "relaxed_in": "r²SCAN", "starting_structure": "a calculated one from the Alexandria database"}, "ground_state": {"method": "r²SCAN", "program": "dft", "energy_above_hull_meV_per_atom": 85, "band_gap_eV": 1.33, "magnetic_order": "none"}, "notes_on_the_results": {"notes": ["The gap with spin–orbit coupling is HSE06's, less the 0.02 eV that the coupling takes from the gap in r²SCAN on this structure."]}, "run_times": {"this_property": ["HSE06 single point with band energies (14 atoms, 54 k-points, bands at 8 k-points): 39 s on 16 vCPUs (AMD EPYC).", "r²SCAN+SOC single point with band energies (14 atoms, 30 k-points, with a search for the band edges over many further k-points): 20 s on 16 vCPUs (AMD EPYC).", "Together these used 16 vCPU-minutes.", "Of these, the runs added for a study of the band edges with spin–orbit coupling (methods run: r²SCAN+SOC) used 5.3 vCPU-minutes.", "A calculation may also rest on runs that weren't added for it."]}}